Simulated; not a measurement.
{"formula": "ZrGe2F8", "space_group": "C2/m", "property": "Seebeck coefficient against doping and temperature", "of": {"carriers": "holes"}, "method": {"name": "Boltzmann equation at a constant relaxation time, on HSE06's bands with spin–orbit coupling, as our own script fitted them to its levels and r²SCAN's", "program": "The DFT code and BoltzTraP2 26.3.1", "known_error": "In our only tests with gaps over 1 eV in r²SCAN, on three oxides and TiCoSb, whose gaps reach 2.2 eV, it fell short of all 14 measured coefficients, typically by a third."}, "notes": ["BoltzTraP2 interpolated the bands from 294 k-points that symmetry leaves distinct, and misses further points near the edges by about 1 meV.", "Each mass is that of one parabolic band with as many holes and the same conductivity or Seebeck coefficient.", "The values without an axis are for grains of all orientations side by side. In so low a symmetry the axes are the conductivity's principal ones, which are found anew at each doping and temperature.", "While one sign of carrier conducts, the coefficient depends on how the relaxation time changes with energy, and not on its length. The second set of values has scattering in proportion to the density of states, which in doped crystals missed measurements by more, nearly always falling short, and sometimes had the wrong sign.", "Doping only moves the Fermi level in the static crystal's bands, which is crude at 10²¹ per cm³. Phonon drag and polarons are left out, and whether the crystal can be so doped or so heated isn't calculated.", "The remaining notes are on the crystal's structure and ground state.", "The gap of a halide in r²SCAN+rVV10 is typically 25 to 35% too narrow, by our tests."], "caution": "Some of these results are doubtful; see the notes after them.", "structure": {"cell": {"a": 9.225, "b": 7.263, "c": 5.099, "beta": 104.2}, "sites": [["Zr", "2a", 0, 0, 0], ["Ge", "4i", 0.3564, 0, 0.715], ["F", "4i", 0.1318, 0, 0.7325], ["F", "4i", 0.3838, 0, 0.0834], ["F", "8j", 0.1283, 0.1972, 0.2183]], "relaxed_in": "r²SCAN+rVV10", "starting_structure": "a calculated one from the Alexandria database"}, "values": {"net_doping_per_cm3": [1e+18, 1e+19, 1e+20, 1e+21], "seebeck_coefficient_microvolt_per_K": {"300 K": [700, 502, 307, 130], "600 K": [774, 576, 378, 183], "900 K": [803, 605, 406, 207]}, "seebeck_coefficient_with_scattering_by_density_of_states_microvolt_per_K": {"300 K": [626, 429, 239, 86], "600 K": [730, 532, 335, 151], "900 K": [788, 590, 393, 204]}, "seebeck_coefficient_by_axis_microvolt_per_K": {"best conducting": {"300 K": [694, 496, 299, 136], "600 K": [784, 585, 388, 196], "900 K": [820, 622, 424, 226]}, "second": {"300 K": [701, 503, 309, 112], "600 K": [755, 557, 359, 161], "900 K": [782, 584, 385, 185]}, "third": {"300 K": [708, 510, 316, 146], "600 K": [785, 587, 389, 190], "900 K": [803, 604, 405, 204]}}, "conductivity_over_relaxation_time_1e18_per_ohm_m_s": {"300 K": [0.012, 0.12, 1.2, 10], "600 K": [0.0093, 0.093, 0.92, 8.5], "900 K": [0.0074, 0.074, 0.74, 6.9]}, "conductivity_over_relaxation_time_by_axis_1e18_per_ohm_m_s": {"best conducting": {"300 K": [0.014, 0.14, 1.3, 11], "600 K": [0.01, 0.1, 1.0, 9.9], "900 K": [0.0089, 0.089, 0.89, 8.5]}, "second": {"300 K": [0.013, 0.13, 1.3, 11], "600 K": [0.0095, 0.094, 0.93, 8.1], "900 K": [0.0069, 0.069, 0.68, 6.1]}, "third": {"300 K": [0.0093, 0.093, 0.92, 8.4], "600 K": [0.008, 0.08, 0.79, 7.5], "900 K": [0.0065, 0.065, 0.65, 6.1]}}, "fermi_level_below_the_valence_band_top_eV": {"300 K": [-0.14, -0.08, -0.02, 0.06], "600 K": [-0.35, -0.23, -0.11, 0.02], "900 K": [-0.58, -0.4, -0.22, -0.03]}, "conductivity_mass_in_electron_masses": {"300 K": [2.3, 2.4, 2.4, 2.7], "600 K": [3.0, 3.0, 3.1, 3.3], "900 K": [3.8, 3.8, 3.8, 4.1]}, "seebeck_mass_in_electron_masses": {"300 K": [5.0, 5.0, 5.0, 5.0], "600 K": [4.4, 4.4, 4.4, 4.1], "900 K": [3.7, 3.7, 3.6, 3.4]}, "highest_power_factor_over_relaxation_time_1e10_W_per_m_K2_s": {"300 K": 18, "600 K": 28, "900 K": 30}, "doping_at_that_power_factor_per_cm3": {"300 K": 7e+20, "600 K": 1e+21, "900 K": 1e+21}, "seebeck_coefficient_at_that_power_factor_microvolt_per_K": {"300 K": 156, "600 K": 183, "900 K": 207}, "gap_of_these_bands_eV": 5.64}, "ground_state": {"method": "r²SCAN+rVV10", "program": "dft", "energy_above_hull_meV_per_atom": 78, "magnetic_order": "none"}, "notes_on_the_results": {"notes": ["The bands are r²SCAN's, corrected by a fit to HSE06's own levels at 44 k-points. Near the edges the fit misses a point that is left out of it by about 1 meV, on average.", "The bands have a gap of 5.64 eV, against a gap of 4.71 eV in r²SCAN with spin–orbit coupling.", "Within 0.3 eV of their top, the valence bands have maxima at a point near k = (0.72, 0, −0.36) (2 valleys) and at Γ (one valley, 0.02 eV lower). Here k is in the reciprocal axes of the conventional cell. Valleys with a barrier of under 15 meV between them count as one.", "The highest power factor is sought among the dopings of 10¹⁷ to 10²¹ per cm³ that give the coefficient the carriers' own sign, and leave the Fermi level within 0.5 eV of the gap. At 600 and 900 K it is still rising at one of those limits."]}, "run_times": {"this_property": ["r²SCAN single point, 2 runs (11 atoms): 7 s (60 k-points) and 20 s (256 k-points) on 4 vCPUs (AMD EPYC).", "r²SCAN single point with band energies (11 atoms, 60 k-points, bands at 118 k-points): 12 s on 16 vCPUs (Intel Xeon).", "r²SCAN single point with band energies (11 atoms, 60 k-points, bands at 88 k-points): 12 s on 4 vCPUs (AMD EPYC).", "r²SCAN+SOC single point with band energies, 5 runs (11 atoms, 60 k-points): from 8 s (bands at 12 k-points) to 38 s (bands at 120 k-points) on 16 vCPUs (Intel Xeon), summing to 1.9 min.", "Gaussian-process model of a hybrid's correction to the bands, 3 runs: 2 to 3 s each on 4 vCPUs (Intel Xeon), summing to 7 s.", "HSE06+SOC single point with band energies, 2 runs (11 atoms, 30 k-points, light settings): 84 s (bands at 14 k-points) and 1.9 min (bands at 18 k-points) on 16 vCPUs (Intel Xeon).", "BoltzTraP2, band interpolation and Boltzmann transport (11 atoms, 7 bands, 294 irreducible k-points): 5 s on 4 vCPUs (Intel Xeon).", "BoltzTraP2, band interpolation and search for valleys (11 atoms, 7 bands, 294 irreducible k-points): 4 s on 4 vCPUs (Intel Xeon).", "Together these used 91 vCPU-minutes."]}}